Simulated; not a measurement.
{"formula": "AgSnIrS3", "space_group": "Cmcm", "property": "Mössbauer parameters", "of": {"nucleus": "119Sn"}, "method": {"name": "r²SCAN", "program": "dft", "known_error": "In our tests its isomer shifts missed 27 measured ones by 0.12 mm/s on average, and its splittings were typically a quarter off, and too large for tin(II)."}, "notes": ["The parameters are for atoms at rest. Velocities are for the γ ray of 23.87 keV. The splitting has the sign of eQVzz, for the excited level's tabulated quadrupole moment Q of −132 mb (Stone, IAEA, INDC(NDS)-0833, 2021).", "The isomer shift is against CaSnO₃ or SnO₂, from the density at the nucleus by a straight line that is fitted to the measured shifts of 27 sites. How well it ranks similar crystals hasn't been tested.", "Spin–orbit coupling is left out, which can move the gradients at and beside Sn and Ir. In our tests it moved some heavy elements' by next to nothing, and Bi's in Bi₂Se₃ by over half.", "The remaining notes are on the crystal's structure and ground state.", "r²SCAN puts Cu's and Ag's filled d levels too high, so such a compound's gap is typically 0.6 to 1.1 eV too narrow, and can close."], "values": {"sites": {"Sn": {"isomer_shift_mm_per_s": 2.2, "quadrupole_splitting_mm_per_s": 1.71, "Vzz_1e21_V_per_m2": -20.5, "asymmetry": 0.17, "Vzz_axis": "along b"}}}, "structure": {"cell": {"a": 3.626, "b": 15.474, "c": 9.015}, "sites": [["Ag", "4c", 0, 0.3043, 0.25], ["Sn", "4c", 0, 0.6637, 0.25], ["Ir", "4a", 0, 0, 0], ["S", "4c", 0, 0.045, 0.25], ["S", "8f", 0, 0.4002, 0.0269]], "relaxed_in": "r²SCAN", "starting_structure": "a calculated one from the Open Quantum Materials Database"}, "ground_state": {"method": "r²SCAN", "program": "dft", "energy_above_hull_meV_per_atom": 84, "magnetic_order": "none"}, "notes_on_the_results": {"notes": ["By Löwdin's projections, Sn's valence shell holds 1.55 s and 2.19 p electrons, of which the p orbital along the axis of Vzz holds 0.93 electrons, and the two across it 0.63 each on average. These counts move charge from anions to cations, so they compare only between sites with like neighbours, and to about 0.03 electron. In our tests such counts followed large changes of a gradient, but not always those of about 10%. In a few test crystals an s electron was worth about +3.6 mm/s of shift, and a p electron −0.4."]}, "run_times": {"this_property": ["r²SCAN single point with electric field gradients, 2 runs (12 atoms): 11 s (432 k-points) and 18 s (900 k-points) on 16 vCPUs (AMD EPYC).", "r²SCAN single point (12 atoms, 432 k-points): 15 s on 16 vCPUs (AMD EPYC).", "Together these used 12 vCPU-minutes."]}}